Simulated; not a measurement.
{"formula": "Sr2HfO4", "space_group": "I4/mmm", "property": "Seebeck coefficient against doping and temperature", "of": {"carriers": "electrons"}, "method": {"name": "Boltzmann equation at a constant relaxation time, on r²SCAN's bands with spin–orbit coupling", "program": "The DFT code and BoltzTraP2 26.3.1", "known_error": "In our only tests with gaps over 1 eV in r²SCAN, on three oxides and TiCoSb, whose gaps reach 2.2 eV, it fell short of all 14 measured coefficients, typically by a third."}, "notes": ["BoltzTraP2 interpolated the bands from 199 k-points that symmetry leaves distinct, and misses further points near the edges by about 1 meV.", "Each mass is that of one parabolic band with as many electrons and the same conductivity or Seebeck coefficient.", "While one sign of carrier conducts, the coefficient depends on how the relaxation time changes with energy, and not on its length. The second set of values has scattering in proportion to the density of states, which in doped crystals missed measurements by more, nearly always falling short, and sometimes had the wrong sign.", "The highest power factor is sought among the dopings of 10¹⁷ to 10²¹ per cm³ that give the coefficient the carriers' own sign, and leave the Fermi level within 0.5 eV of the gap.", "Doping only moves the Fermi level in the static crystal's bands, which is crude at 10²¹ per cm³. Phonon drag and polarons are left out, and whether the crystal can be so doped or so heated isn't calculated.", "The remaining notes are on the crystal's structure and ground state.", "The gap in r²SCAN is typically 20 to 30% too narrow, by our tests."], "caution": "Some of these results are doubtful; see the notes after them.", "values": {"net_doping_per_cm3": [1e+18, 1e+19, 1e+20, 1e+21], "seebeck_coefficient_microvolt_per_K": {"300 K": [-508, -312, -128, -22], "600 K": [-581, -383, -188, -43], "900 K": [-621, -423, -226, -66]}, "seebeck_coefficient_with_scattering_by_density_of_states_microvolt_per_K": {"300 K": [-462, -271, -115, -10], "600 K": [-558, -362, -174, -18], "900 K": [-600, -402, -207, -27]}, "seebeck_coefficient_by_axis_microvolt_per_K": {"a": {"300 K": [-509, -313, -128, -21], "600 K": [-581, -383, -188, -41], "900 K": [-620, -422, -226, -63]}, "c": {"300 K": [-441, -243, -58, -93], "600 K": [-525, -329, -155, -160], "900 K": [-683, -490, -334, -216]}}, "conductivity_over_relaxation_time_1e18_per_ohm_m_s": {"300 K": [0.052, 0.52, 5.1, 45], "600 K": [0.051, 0.51, 5.0, 45], "900 K": [0.049, 0.49, 4.9, 43]}, "conductivity_over_relaxation_time_by_axis_1e18_per_ohm_m_s": {"a": {"300 K": [0.077, 0.77, 7.6, 67], "600 K": [0.075, 0.75, 7.5, 66], "900 K": [0.074, 0.73, 7.3, 64]}, "c": {"300 K": [0.0016, 0.015, 0.087, 2.0], "600 K": [0.00091, 0.0088, 0.067, 2.5], "900 K": [0.00085, 0.0085, 0.081, 3.2]}}, "fermi_level_above_the_conduction_band_bottom_eV": {"300 K": [-0.09, -0.02, 0.06, 0.4], "600 K": [-0.23, -0.11, 0.04, 0.4], "900 K": [-0.38, -0.2, 0.0, 0.38]}, "conductivity_mass_in_electron_masses": {"300 K": [0.54, 0.54, 0.55, 0.62], "600 K": [0.56, 0.56, 0.56, 0.63], "900 K": [0.57, 0.57, 0.58, 0.65]}, "seebeck_mass_in_electron_masses": {"300 K": [1.1, 1.1, 1.1, 0.74], "600 K": [0.98, 0.98, 0.93, 0.73], "900 K": [0.89, 0.89, 0.86, 0.76]}, "highest_power_factor_over_relaxation_time_1e10_W_per_m_K2_s": {"300 K": 8.6, "600 K": 18, "900 K": 28}, "doping_at_that_power_factor_per_cm3": {"300 K": 7e+19, "600 K": 1e+20, "900 K": 2e+20}, "seebeck_coefficient_at_that_power_factor_microvolt_per_K": {"300 K": -154, "600 K": -166, "900 K": -163}, "gap_of_these_bands_eV": 4.27}, "structure": {"cell": {"a": 4.09, "c": 12.745}, "sites": [["Sr", "4e", 0, 0, 0.3526], ["Hf", "2a", 0, 0, 0], ["O", "4c", 0, 0.5, 0], ["O", "4e", 0, 0, 0.1643]], "relaxed_in": "r²SCAN", "starting_structure": "a calculated one from the Materials Project"}, "ground_state": {"method": "r²SCAN", "program": "dft", "energy_above_hull_meV_per_atom": 25, "magnetic_order": "none"}, "notes_on_the_results": {"notes": ["The bands have a gap of 4.27 eV, against a gap of 4.28 eV without spin–orbit coupling.", "Within 0.3 eV of their bottom, the conduction bands have minima at Γ (one valley).", "The values without an axis are for grains of all orientations side by side. It can conduct under 5% as well along c as it does at best, so the coefficient there is of little use.", "The remaining notes are on the crystal's structure and ground state.", "Another structure of this formula, one from the Materials Project in space group P4_2/ncm, lies 13 meV per atom below the crystal."]}, "run_times": {"this_property": ["r²SCAN+SOC single point with band energies, 3 runs (7 atoms, 100 k-points): from 9 s (bands at 48 k-points) to 11 s (bands at 116 k-points) on 16 vCPUs (AMD EPYC), summing to 29 s.", "BoltzTraP2, band interpolation and Boltzmann transport (7 atoms, 12 bands, 199 irreducible k-points): 8 s on 4 vCPUs (AMD EPYC).", "BoltzTraP2, band interpolation and search for valleys (7 atoms, 12 bands, 199 irreducible k-points): 5 s on 4 vCPUs (AMD EPYC).", "Together these used 8.6 vCPU-minutes."]}}